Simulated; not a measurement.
{"formula": "Na2LiAlH6", "space_group": "R-3", "property": "Bader charges", "method": {"name": "r²SCAN, with Bader's analysis of the density", "program": "our DFT code", "known_error": "In our tests on over 100 crystals, our DFT code's and VASP's mean charges of an element differed by 0.01 e in the median, and by about 0.3 e at most, in perchlorates, where our DFT code's match a calculation with all the electrons."}, "notes": ["A Bader charge is not an oxidation state: in a salt it's usually smaller, and in an alloy it also counts how the atoms share the space.", "Our own script averages the atoms' charges, and gives any maximum of the density on a bond between two like atoms of a non-metal or metalloid to those atoms.", "The remaining notes are on the crystal's structure and ground state.", "The gap in r²SCAN is typically 20 to 30% too narrow, by our tests."], "values": {"mean_charges_e": {"Na": 0.87, "Li": 0.87, "Al": 2.35, "H": -0.83}, "mean_basin_volumes_Å3": {"Na": 8.9, "Li": 3.5, "Al": 4.5, "H": 11.9}}, "structure": {"cell": {"a": 5.166, "c": 12.607}, "sites": [["Na", "6c", 0, 0, 0.2506], ["Li", "3a", 0, 0, 0], ["Al", "3b", 0, 0, 0.5], ["H", "18f", 0.0195, 0.4591, 0.2461]], "relaxed_in": "r²SCAN", "starting_structure": "a calculated one from the Alexandria database"}, "ground_state": {"method": "r²SCAN", "program": "our DFT code", "energy_above_hull_meV_per_atom": 0, "magnetic_order": "none"}, "run_times": {"this_property": ["Our DFT code, r²SCAN single point with Bader charges (10 atoms, 7×7×7 k-mesh): 10 s on 4 vCPUs (Intel Xeon)."]}}